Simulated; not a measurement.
{"formula": "YVB4", "space_group": "Pbam", "property": "vacancy", "of": {"defect": "Y vacancy", "charge": 0}, "method": {"name": "r²SCAN supercell, relaxed in a fixed cell", "program": "dft", "known_error": "In 25 pure metals the vacancy's energy was 0.3 eV from the measured one on average and up to 1.1 eV off; no alloy or metallic compound was checked, and of magnetic compounds only two oxides, whose O vacancies were 0.3 and 0.9 eV too high."}, "notes": ["It is in a supercell of 96 atoms that repeats every 9.1 Å.", "In the compound the chemical potential of Y is at most its element's, and wherever it is lower, the vacancy costs less by as much."], "structure": {"cell": {"a": 6.005, "b": 11.621, "c": 3.439}, "sites": [["Y", "4g", 0.1239, 0.1515, 0], ["V", "4g", 0.1266, 0.4173, 0], ["B", "4h", 0.0233, 0.6918, 0.5], ["B", "4h", 0.1144, 0.5473, 0.5], ["B", "4h", 0.1364, 0.9675, 0.5], ["B", "4h", 0.2146, 0.8147, 0.5]], "relaxed_in": "r²SCAN", "starting_structure": "a calculated one from the Materials Project"}, "values": {"formation_energy_with_its_atom_put_in_its_element_eV": 6.0, "the_same_with_no_atom_moved_eV": 6.19, "element_as": "hcp Y (space group P6_3/mmc, ferromagnetic in r²SCAN, unlike the real metal; the moments lower that metal by about 40 meV per Y atom)", "change_of_net_moment_muB": 0.0}, "ground_state": {"method": "r²SCAN", "program": "dft", "energy_above_hull_meV_per_atom": 0, "magnetic_order": "none"}, "notes_on_the_results": {"notes": ["Relaxing moves the nearest atoms: 14 B by 0.01 Å inwards on average; 4 V by 0.05 Å inwards on average.", "A learned potential (PET-OMat) gave DFT its first guess, and found no other low minimum by pushing the atoms around this vacancy."]}, "run_times": {"this_property": ["The learned potential PET-OMat, relaxations of a supercell with a vacancy (95 atoms, 1 defect position): 48 s on 16 vCPUs (AMD EPYC).", "r²SCAN relaxation in a fixed cell, 2 runs (16 k-points): 26 s (95 atoms, 5 steps) and 32 s (96 atoms, 4 steps) on 16 vCPUs (AMD EPYC).", "r²SCAN single point, 5 runs: from 17 s (24 atoms, 600 k-points) to 2.8 min (95 atoms, 150 k-points) on 16 vCPUs (AMD EPYC), summing to 6.9 min.", "r²SCAN single point (24 atoms, 64 k-points): 15 s on 4 vCPUs (AMD EPYC).", "Together these used 2.3 vCPU-hours.", "Its runs, timed or not, include those on the perfect crystal, but not any shared ones behind its element's energy."]}}